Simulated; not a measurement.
{"formula": "(BIBr2)(BI3)", "space_group": "Pm", "property": "spin–orbit splittings at the band edges", "method": {"name": "r²SCAN with spin–orbit coupling", "program": "dft", "known_error": "In our tests on 11 semiconductors with no atom heavier than tellurium, r²SCAN's split-off energies were typically 5% under the measured ones (in Carrier and Wei, arXiv:cond-mat/0403409), while its gaps are usually too narrow, and its spin splittings have had only one test against measurement (Sakano et al., arXiv:1205.3005)."}, "notes": ["The bands, and so the gap, were made self-consistent with spin–orbit coupling, with no atom moved.", "Coordinates of k are in the reciprocal axes of the conventional cell.", "The remaining notes are on the crystal's structure and ground state.", "In a crystal of molecules, the gap in r²SCAN+rVV10 was typically 35 to 45% narrower than by G₀W₀ in our tests.", "With spin–orbit coupling a gap in r²SCAN+rVV10 is usually too narrow, so it needn't be nearer the real one than the gap without."], "structure": {"cell": {"a": 6.841, "b": 7.053, "c": 6.881, "beta": 119.87}, "sites": [["B", "1a", 0, 0, 0], ["B", "1b", 0.3349, 0.5, 0.6722], ["I", "1a", -0.0156, 0, 0.685], ["I", "1a", 0.317, 0, 0.299], ["I", "1a", 0.6979, 0, 0.0149], ["I", "1b", 0.0155, 0.5, 0.3755], ["Br", "1b", 0.3524, 0.5, 0.9573], ["Br", "1b", 0.6031, 0.5, 0.6534]], "relaxed_in": "r²SCAN+rVV10", "starting_structure": "a calculated one from the Open Quantum Materials Database"}, "values": {"r²SCAN_gap_without_the_coupling_eV": 2.87, "r²SCAN_gap_with_the_coupling_eV": 2.77, "valence_top_at": "near k = (0.33, 0, −0.67)", "conduction_bottom_at": "near k = (0, 0.33, 0)", "valence_spin_splitting_meV": 4, "conduction_spin_splitting_meV": 12, "conduction_spin_splitting_coefficient_α_eV_Å": 0.05}, "ground_state": {"method": "r²SCAN+rVV10", "program": "dft", "energy_above_hull_meV_per_atom": 8, "magnetic_order": "none"}, "notes_on_the_results": {"notes": ["Without the coupling, neither edge is a threefold level that lies clear of the other bands, so no split-off energy is given.", "Spins at the valence edge: the band's two branches lie 3.9 meV apart. The edge is a valley away from the k-points at which time reversal makes them meet, so it has no linear coefficient.", "Spins at the conduction edge: the band's two branches lie 12 meV apart. The edge lies 0.148 Å⁻¹ from the zone-boundary point k = (0, 0.5, 0), where time reversal makes them meet, and 6.9 meV lower than the band there. Near that point they part by 2αk, with a linear coefficient α of 0.05 eV Å along [0 1 0] and next to nothing across it. The spins keep mostly to one axis, roughly along [3 0 2]. Their component along it makes up 99% of their squared length, with each direction of k weighted by its splitting squared. Rashba's pattern makes up 54% of the spins' squared length, with the same weights."]}, "run_times": {"this_property": ["r²SCAN single point, 2 runs (8 atoms): 11 s (32 k-points) and 28 s (128 k-points) on 4 vCPUs (Intel Xeon).", "r²SCAN single point with band energies, 2 runs (8 atoms, 32 k-points): 17 s (bands at 26 k-points) and 30 s (bands at 85 k-points) on 4 vCPUs (Intel Xeon).", "r²SCAN+SOC single point with band energies (8 atoms, 32 k-points, with a search for the band edges over many further k-points): 79 s on 16 vCPUs (Intel Xeon).", "Together these used 27 vCPU-minutes."]}}